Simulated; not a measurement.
{"formula": "KSnF5", "space_group": "C2/c", "property": "effective masses", "method": {"name": "r²SCAN without spin–orbit coupling or phonons, as the bare bands' conductivity masses, averaged over each edge's carriers at 300 K", "program": "The DFT code and BoltzTraP2 26.3.1", "known_error": "We have no test on bands as narrow as its holes', whose masses depend strongly on the functional, and whose real carriers often hop as small polarons, while in our tests the electrons' masses of 12 semiconductors were 8% off HSE06's."}, "notes": ["A carrier's mass is the harmonic mean over directions.", "The distance to the next band is the least at one k-point, among the states within 0.1 eV of the edge.", "A density-of-states mass gives the effective density of states at 300 K, and can lie under the conductivity mass where a band isn't parabolic.", "Values are capped at 50 mₑ. A heavier mass is only rough, and the interpolation's noise can make it far too light.", "The remaining notes are on the crystal's structure and ground state.", "The gap of a halide in r²SCAN is typically 25 to 35% too narrow, by our tests."], "caution": "The crystal's structure or ground state is in some doubt; see the notes after the results.", "structure": {"cell": {"a": 9.901, "b": 7.305, "c": 8.177, "beta": 114.51}, "sites": [["K", "4e", 0, 0.4751, 0.25], ["Sn", "4a", 0, 0, 0], ["F", "4e", 0, 0.0409, 0.25], ["F", "8f", 0.0086, 0.2654, 0.9799], ["F", "8f", 0.2137, 0.012, 0.6085]], "relaxed_in": "r²SCAN", "starting_structure": "a calculated one from the Alexandria database"}, "values": {"electron_mass_mₑ": 0.83, "electron_masses_by_direction_mₑ": {"along c": 0.68, "along b": 0.92, "normal to the bc plane": 0.93}, "electron_density_of_states_mass_mₑ": 0.82, "effective_density_of_conduction_states_at_300_K_per_cm3": 1.8e+19, "conduction_bottom_at": "Γ", "distance_to_the_next_conduction_band_eV": 2.05, "hole_mass_mₑ": 37, "hole_masses_by_direction_mₑ": {"at 11° from the normal to the bc plane": 22, "along b": 38, "at 11° from c": "over 50"}, "hole_density_of_states_mass_mₑ": 21, "effective_density_of_valence_states_at_300_K_per_cm3": 2.3e+21, "valence_top_at": "Γ", "distance_to_the_next_valence_band_eV": 0.0}, "ground_state": {"method": "r²SCAN", "program": "dft", "energy_above_hull_meV_per_atom": 10, "magnetic_order": "none"}, "notes_on_the_results": {"notes": ["Holes, whose edge lies at Γ: 21.7 mₑ at 11° from the normal to the bc plane, 37.7 along b and 130 at 11° from c, with a harmonic mean of 37.3. Their density-of-states mass, with all bands and valleys, is 20.5 mₑ. At the edge's own wavevector, the next band lies 0.04 eV lower. Among the states within 0.1 eV of the edge, that vertical distance falls to zero.", "The remaining notes are on the crystal's structure and ground state.", "The crystal lies 10 meV per atom above another structure of this formula, one from our own calculations in space group P-1."]}, "run_times": {"this_property": ["r²SCAN single point with band energies, 5 runs (14 atoms, 45 k-points): from 9 s (bands at 65 k-points) to 22 s (bands at 132 k-points) on 16 vCPUs, summing to 62 s.", "BoltzTraP2, band interpolation and Boltzmann transport (14 atoms, 7 bands, 313 irreducible k-points): 5 s on 4 vCPUs (Intel Xeon).", "Together these used 17 vCPU-minutes."]}}